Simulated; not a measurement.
{"formula": "TiRu", "space_group": "Pm-3m", "property": "relaxed structure and ground state", "method": {"name": "r²SCANh", "program": "dft", "in_general": "The crystal is relaxed with density functional theory in a plane-wave PAW code, using r²SCANh, a hybrid of r²SCAN with a tenth of exact exchange, with spin. DFT starts from a learned potential's guess (PET-MAD or PET-OMat) where that lies near the starting structure, and from the starting structure too where the guess goes far. A few collinear magnetic orders are tried wherever a moment survives, and the relaxation keeps the starting symmetry unless such an order lowers it. All this is at 0 K, for perfectly ordered crystals, without zero-point energy, spin–orbit coupling, a Hubbard U or long-range dispersion forces. Here r²SCAN relaxes each crystal first and searches its magnetic orders. r²SCANh then relaxes it again on a coarser k-mesh, and its energy is corrected to the usual mesh by the change that r²SCAN shows between the two. That leaves an error of about 2 meV per atom in an insulator, and up to 20 in a metal. Where both functionals give a crystal no moments and a gap of over 0.15 eV, and r²SCAN shows that the coarser mesh displaces its structure, that is corrected in the same way."}, "notes": ["r²SCANh began from r²SCAN's result, and ran on a coarser k-mesh. Its energy is corrected to the usual mesh by the change that r²SCAN shows between the two, which in a metal leaves it uncertain by 5 to 20 meV per atom."], "values": {"volume_Å3_per_atom": 14.3, "density_g_per_cm3": 8.65, "formation_energy_eV_per_atom": -0.936, "band_gap_eV": 0.0, "magnetic_order": "none"}, "structure": {"cell": {"a": 3.058}, "sites": [["Ti", "1a", 0, 0, 0], ["Ru", "1b", 0.5, 0.5, 0.5]], "relaxed_in": "r²SCANh", "starting_structure": "a measured one from the Crystallography Open Database", "before_relaxation": {"space_group": "Pm-3m", "cell": {"a": 3.07}, "sites": [["Ti", "1a", 0, 0, 0], ["Ru", "1b", 0.5, 0.5, 0.5]]}}, "measured": ["Measured at an unlisted temperature: a = 3.070 Å (Russian Metallurgy, page 155, 1973; COD 1537946). The relaxed volume is 1.2% smaller."], "notes_on_the_results": {"notes": ["Relaxed TiRu: space group Pm-3m, 2 atoms in the primitive cell, 14.30 Å³ per atom, 8.65 g/cm³", "Neighbours: Ti has 8 Ru at 2.65 Å and 6 Ti at 3.06 Å. Ru has 8 Ti at 2.65 Å and 6 Ru at 3.06 Å.", "Formation energy: −0.936 eV per atom, from ω-Ti (space group P6/mmm, ferrimagnetic in the lowest state that our search found in r²SCANh, unlike the real metal; r²SCANh puts this form 41 meV per atom lower than hcp Ti) and hcp Ru (space group P6_3/mmc).", "Magnetism: no moments. No lower state with moments came from a search in r²SCAN, or from a start with high spins in r²SCANh.", "r²SCAN had relaxed the crystal to 14.42 Å³ per atom.", "Band gap (r²SCANh): none, so it is a metal."]}, "run_times": {"this_calculation": ["r²SCAN single point, 6 runs (2 atoms): from 3 s (500 k-points, spin-polarised) to 6 s (2,048 k-points, spin-polarised, light settings) on 4 vCPUs, summing to 26 s.", "r²SCAN relaxation, 2 runs (2 atoms, 4 steps): 6 s (3,456 k-points) and 8 s (6,750 k-points) on 4 vCPUs (AMD EPYC).", "r²SCANh single point, 3 runs (2 atoms, 1,458 k-points): from 19 s to 63 s (spin-polarised) on 16 vCPUs (AMD EPYC), summing to 2.2 min.", "r²SCANh relaxation (2 atoms, 1,458 k-points, 4 steps): 1.9 min on 16 vCPUs (AMD EPYC).", "Together these used 68 vCPU-minutes."]}}